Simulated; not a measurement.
{"formula": "MgHg2Se3", "space_group": "Imm2", "property": "refractive index and optical absorption", "method": {"name": "r²SCAN+rVV10 by independent particles, moved to HSE06's gap, without excitons, local fields, phonons or spin–orbit coupling", "program": "dft", "known_error": "In our tests on 54 crystals with direct gaps over 1.2 eV, it missed the refractive index measured below the gap by 3% on average, while Abbe numbers were about a quarter too high, and absorption near the edge was often only half the measured."}, "notes": ["If p, d or f levels of Hg form a band edge, spin–orbit coupling mixes them, which can shrink the spread between polarisations."], "caution": "Some of these results are doubtful; see the notes after them.", "structure": {"cell": {"a": 4.312, "b": 12.858, "c": 6.047}, "sites": [["Mg", "2a", 0, 0, 0], ["Hg", "4d", 0, 0.3346, 0.0052], ["Se", "2b", 0, 0.5, 0.271], ["Se", "4d", 0, 0.162, 0.2475]], "relaxed_in": "r²SCAN+rVV10", "starting_structure": "a calculated one from the Alexandria database"}, "values": {"refractive_index_at_long_wavelengths": 2.75, "electronic_permittivity": 7.59, "refractive_index_at_589_nm": 2.91, "refractive_index_at_589_nm_by_polarisation": {"along a": 2.95, "along b": 2.87, "along c": 2.9}, "birefringence_at_long_wavelengths": 0.068, "birefringence_at_589_nm": 0.077, "abbe_number": null, "onset_of_direct_absorption_at_1_per_μm_eV": 1.03, "onset_above_band_gap_eV": 0.07, "onset_of_direct_absorption_at_10_per_μm_eV": 2.31, "direct_absorption_at_589_nm_per_μm": 8.5, "efficiency_of_an_ideal_solar_cell_0.5_μm_thick_by_direct_absorption_percent": 29.1}, "ground_state": {"method": "r²SCAN+rVV10", "program": "dft", "energy_above_hull_meV_per_atom": 36, "magnetic_order": "none"}, "notes_on_the_results": {"notes": ["Every transition is moved up by 0.48 eV, which makes the least direct gap 0.97 eV, as in HSE06. That is also its band gap.", "The transition across r²SCAN+rVV10's least direct gap, at Γ, is allowed: its Kane energy 2|p|²/m is 3.0 eV, as a mean over polarisations (9.0 along a, 0.00 along b and 0.00 along c). Another strong transition lies only 0.09 eV higher, and isn't counted.", "Some polarisation reaches 1 per μm at 0.98 eV, and at 1.12 eV all of them do, a spread of 0.13 eV. By axis, it is first reached at 0.98 eV along a, 1.05 eV along b and 1.12 eV along c.", "Up to 8 eV, the mean ε₂, smoothed, has peaks of 6.9 at 3.9 eV, 5.6 at 5.2 eV and 7.3 at 6.5 eV.", "Light of 589 nm lies above the direct gap, so the index there is the real part of a complex one, which we haven't tested and which can change fast with the wavelength. The mean index rises by 0.1797 from 656 to 486 nm, for an Abbe number of 10.6, which doesn't count, since the crystal absorbs at or near those wavelengths.", "Sunlight (AM1.5G) offers 50.1 mA/cm² above the band gap of 0.97 eV, of which a film 500 nm thick on a mirror, with no reflection at its front, absorbs 46.8. With only the radiative loss of a perfect absorber with that gap, a film's efficiency would be 29.1%.", "Spin–orbit coupling, which is left out, narrows the least direct gap by 0.10 eV, and may move the onsets by as much.", "The onsets share the error of HSE06's gap. In our tests on 27 semiconductors to which it gave under 1 eV, HSE06 missed the measured gap by 0.2 eV on average.", "The remaining notes are on the crystal's structure and ground state.", "In r²SCAN+rVV10, a gap as narrow as this crystal's is often half the real one, or less."]}, "run_times": {"this_property": ["HSE06 single point (6 atoms, 135 k-points): 59 s on 16 vCPUs (Intel Xeon).", "r²SCAN+rVV10 single point with independent-particle optics, 2 runs (6 atoms, 192 k-points): 34 s (1 k-point for the optics, 9 empty bands) and 6.6 min (31 empty bands) on 4 vCPUs (Intel Xeon).", "Together these used 44 vCPU-minutes."]}}